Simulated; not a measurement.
{"formula": "Ba2GaSbS5", "space_group": "Pnma", "property": "infrared spectrum", "method": {"name": "r²SCAN+rVV10, from the harmonic vibrations at Γ and the Born charges, with the response to a field in r²SCAN", "program": "dft", "known_error": "In our tests of r²SCAN on 200 measured infrared and Raman lines of 41 crystals, half of the frequencies were within 1.6% and nine in ten within 7%, soft ones worst, but no intensity was compared with a measurement."}, "notes": ["By symmetry, the optical modes are 16Ag + 11B1g + 16B2g + 11B3g, seen in Raman spectra alone; 15B1u + 10B2u + 15B3u, seen in infrared spectra alone; and 11Au, seen in neither.", "Only a few kinds of bond are examined in naming a mode's motion, so it may also stretch others.", "The lines are at their harmonic, transverse frequencies. Stability away from Γ wasn't calculated. Intensities are areas, averaged over directions and for a mole of the formula as it's written. A relative one has the largest as 100, and is null where symmetry forbids the line. Brackets give the direction of the field that is absorbed. Only the main shares of the kinetic energy are given.", "The values leave out spin–orbit coupling.", "The remaining notes are on the crystal's structure and ground state.", "The gap in r²SCAN+rVV10 is typically 20 to 30% too narrow, by our tests."], "structure": {"cell": {"a": 12.157, "b": 8.868, "c": 8.952}, "sites": [["Ba", "8d", 0.177, 0.0069, 0.1202], ["Ga", "4c", 0.4055, 0.25, 0.3286], ["Sb", "4c", 0.4772, 0.25, 0.9734], ["S", "4c", 0.008, 0.25, 0.967], ["S", "4c", 0.2254, 0.25, 0.3826], ["S", "4c", 0.2888, 0.25, 0.8808], ["S", "8d", 0.0543, 0.5509, 0.6727]], "relaxed_in": "r²SCAN+rVV10", "starting_structure": "a calculated one from the Materials Project"}, "values": {"infrared_active_lines": 40, "strongest_line_cm-1": 266, "its_intensity_km_per_mol": 470, "total_intensity_km_per_mol": 3266, "highest_polar_longitudinal_frequency_cm-1": 398, "lines": [{"frequency_cm-1": 47, "symmetry": "Au", "relative_intensity": null, "raman_active": false, "kinetic_energy": "Sb 42%, Ba 31%, S 20%", "motion": "shifts GaSbS₅ groups"}, {"frequency_cm-1": 49, "symmetry": "Ag", "relative_intensity": null, "raman_active": true, "kinetic_energy": "Ba 71%"}, {"frequency_cm-1": 52, "symmetry": "B3g", "relative_intensity": null, "raman_active": true, "kinetic_energy": "Ba 78%, S 16%"}, {"frequency_cm-1": 54, "symmetry": "B3u (∥ a)", "relative_intensity": 0, "raman_active": false, "kinetic_energy": "Sb 44%, S 28%, Ga 16%", "motion": "shifts GaSbS₅ groups"}, {"frequency_cm-1": 55, "symmetry": "Ag", "relative_intensity": null, "raman_active": true, "kinetic_energy": "Ba 29%, S 29%, Sb 24%", "motion": "shifts GaSbS₅ groups"}, {"frequency_cm-1": 56, "symmetry": "B3g", "relative_intensity": null, "raman_active": true, "kinetic_energy": "Ba 55%, S 19%"}, {"frequency_cm-1": 59, "symmetry": "B2u (∥ b)", "relative_intensity": 0, "raman_active": false, "kinetic_energy": "Ba 64%, Sb 24%"}, {"frequency_cm-1": 61, "symmetry": "B1g", "relative_intensity": null, "raman_active": true, "kinetic_energy": "Ba 75%"}, {"frequency_cm-1": 63, "symmetry": "Au", "relative_intensity": null, "raman_active": false, "kinetic_energy": "Ba 72%, Sb 20%"}, {"frequency_cm-1": 63, "symmetry": "B1u (∥ c)", "relative_intensity": 0, "raman_active": false, "kinetic_energy": "Ba 54%, Sb 30%"}, {"frequency_cm-1": 67, "symmetry": "B1g", "relative_intensity": null, "raman_active": true, "kinetic_energy": "Ba 95%"}, {"frequency_cm-1": 67, "symmetry": "B3g", "relative_intensity": null, "raman_active": true, "kinetic_energy": "Ba 77%"}, {"frequency_cm-1": 67, "symmetry": "B2u (∥ b)", "relative_intensity": 1, "raman_active": false, "kinetic_energy": "Ba 67%"}, {"frequency_cm-1": 67, "symmetry": "B2g", "relative_intensity": null, "raman_active": true, "kinetic_energy": "Sb 58%, Ba 25%, S 15%"}, {"frequency_cm-1": 70, "symmetry": "Au", "relative_intensity": null, "raman_active": false, "kinetic_energy": "Ba 78%"}, {"frequency_cm-1": 72, "symmetry": "B2u (∥ b)", "relative_intensity": 0, "raman_active": false, "kinetic_energy": "Ba 70%, Sb 23%"}, {"frequency_cm-1": 72, "symmetry": "B2g", "relative_intensity": null, "raman_active": true, "kinetic_energy": "Sb 68%, S 20%", "motion": "shifts GaSbS₅ groups"}, {"frequency_cm-1": 74, "symmetry": "B1g", "relative_intensity": null, "raman_active": true, "kinetic_energy": "Ba 86%"}, {"frequency_cm-1": 76, "symmetry": "B1u (∥ c)", "relative_intensity": 7, "raman_active": false, "kinetic_energy": "Ba 43%, Sb 31%, S 17%"}, {"frequency_cm-1": 78, "symmetry": "Ag", "relative_intensity": null, "raman_active": true, "kinetic_energy": "Sb 61%, S 17%, Ba 16%", "motion": "shifts GaSbS₅ groups"}, {"frequency_cm-1": 78, "symmetry": "Au", "relative_intensity": null, "raman_active": false, "kinetic_energy": "Ba 97%"}, {"frequency_cm-1": 78, "symmetry": "B3u (∥ a)", "relative_intensity": 0, "raman_active": false, "kinetic_energy": "Ba 49%, Sb 32%"}, {"frequency_cm-1": 86, "symmetry": "B1u (∥ c)", "relative_intensity": 1, "raman_active": false, "kinetic_energy": "Ba 47%, Sb 36%"}, {"frequency_cm-1": 86, "symmetry": "Ag", "relative_intensity": null, "raman_active": true, "kinetic_energy": "Ba 66%, Sb 22%"}, {"frequency_cm-1": 86, "symmetry": "Ag", "relative_intensity": null, "raman_active": true, "kinetic_energy": "Ba 66%, Sb 18%"}, {"frequency_cm-1": 88, "symmetry": "B2g", "relative_intensity": null, "raman_active": true, "kinetic_energy": "Ba 58%, Ga 25%"}, {"frequency_cm-1": 91, "symmetry": "B1g", "relative_intensity": null, "raman_active": true, "kinetic_energy": "Sb 44%, Ba 36%"}, {"frequency_cm-1": 92, "symmetry": "B1u (∥ c)", "relative_intensity": 0, "raman_active": false, "kinetic_energy": "Ba 55%, Ga 18%, S 17%"}, {"frequency_cm-1": 92, "symmetry": "B2g", "relative_intensity": null, "raman_active": true, "kinetic_energy": "Ba 86%"}, {"frequency_cm-1": 94, "symmetry": "B3g", "relative_intensity": null, "raman_active": true, "kinetic_energy": "Ba 42%, Sb 42%"}, {"frequency_cm-1": 97, "symmetry": "B3u (∥ a)", "relative_intensity": 11, "raman_active": false, "kinetic_energy": "Ba 68%"}, {"frequency_cm-1": 100, "symmetry": "Au", "relative_intensity": null, "raman_active": false, "kinetic_energy": "Ga 43%, S 38%"}, {"frequency_cm-1": 101, "symmetry": "B2g", "relative_intensity": null, "raman_active": true, "kinetic_energy": "Ba 54%, S 18%, Ga 17%"}, {"frequency_cm-1": 107, "symmetry": "B1u (∥ c)", "relative_intensity": 4, "raman_active": false, "kinetic_energy": "Ga 40%, S 30%, Ba 29%"}, {"frequency_cm-1": 109, "symmetry": "B2u (∥ b)", "relative_intensity": 36, "raman_active": false, "kinetic_energy": "Ba 34%, Ga 32%, S 31%"}, {"frequency_cm-1": 109, "symmetry": "B1g", "relative_intensity": null, "raman_active": true, "kinetic_energy": "Ga 43%, S 38%, Sb 17%", "motion": "shifts GaSbS₅ groups"}, {"frequency_cm-1": 113, "symmetry": "Ag", "relative_intensity": null, "raman_active": true, "kinetic_energy": "Ga 36%, S 27%, Ba 24%"}, {"frequency_cm-1": 116, "symmetry": "B3u (∥ a)", "relative_intensity": 9, "raman_active": false, "kinetic_energy": "Ba 40%, S 23%, Ga 22%"}, {"frequency_cm-1": 117, "symmetry": "B3u (∥ a)", "relative_intensity": 0, "raman_active": false, "kinetic_energy": "Ba 71%"}, {"frequency_cm-1": 117, "symmetry": "B2g", "relative_intensity": null, "raman_active": true, "kinetic_energy": "Ba 52%, S 26%, Ga 15%"}, {"frequency_cm-1": 120, "symmetry": "B3g", "relative_intensity": null, "raman_active": true, "kinetic_energy": "S 37%, Ba 30%, Ga 26%", "motion": "shifts GaSbS₅ groups"}, {"frequency_cm-1": 133, "symmetry": "B2u (∥ b)", "relative_intensity": 17, "raman_active": false, "kinetic_energy": "S 86%", "motion": "turns GaSbS₅ groups"}, {"frequency_cm-1": 135, "symmetry": "Au", "relative_intensity": null, "raman_active": false, "kinetic_energy": "S 97%", "motion": "turns GaSbS₅ groups"}, {"frequency_cm-1": 136, "symmetry": "B3g", "relative_intensity": null, "raman_active": true, "kinetic_energy": "S 81%", "motion": "turns GaSbS₅ groups"}, {"frequency_cm-1": 138, "symmetry": "Ag", "relative_intensity": null, "raman_active": true, "kinetic_energy": "S 92%", "motion": "bends GaSbS₅ groups"}, {"frequency_cm-1": 138, "symmetry": "B3u (∥ a)", "relative_intensity": 6, "raman_active": false, "kinetic_energy": "S 90%", "motion": "bends GaSbS₅ groups"}, {"frequency_cm-1": 140, "symmetry": "B2g", "relative_intensity": null, "raman_active": true, "kinetic_energy": "S 44%, Ga 38%", "motion": "bends GaSbS₅ groups"}, {"frequency_cm-1": 143, "symmetry": "Ag", "relative_intensity": null, "raman_active": true, "kinetic_energy": "S 39%, Ga 38%", "motion": "bends GaSbS₅ groups"}, {"frequency_cm-1": 144, "symmetry": "B1u (∥ c)", "relative_intensity": 0, "raman_active": false, "kinetic_energy": "S 84%", "motion": "bends GaSbS₅ groups"}, {"frequency_cm-1": 146, "symmetry": "B1g", "relative_intensity": null, "raman_active": true, "kinetic_energy": "S 97%", "motion": "turns GaSbS₅ groups"}, {"frequency_cm-1": 147, "symmetry": "B3u (∥ a)", "relative_intensity": 0, "raman_active": false, "kinetic_energy": "S 35%, Sb 34%, Ga 31%", "motion": "bends GaSbS₅ groups"}, {"frequency_cm-1": 148, "symmetry": "B1u (∥ c)", "relative_intensity": 18, "raman_active": false, "kinetic_energy": "S 44%, Sb 24%, Ga 22%", "motion": "bends GaSbS₅ groups"}, {"frequency_cm-1": 150, "symmetry": "B2g", "relative_intensity": null, "raman_active": true, "kinetic_energy": "S 81%", "motion": "bends GaSbS₅ groups"}, {"frequency_cm-1": 153, "symmetry": "Au", "relative_intensity": null, "raman_active": false, "kinetic_energy": "S 95%", "motion": "bends GaSbS₅ groups"}, {"frequency_cm-1": 157, "symmetry": "B1g", "relative_intensity": null, "raman_active": true, "kinetic_energy": "S 92%", "motion": "bends GaSbS₅ groups"}, {"frequency_cm-1": 159, "symmetry": "B2u (∥ b)", "relative_intensity": 18, "raman_active": false, "kinetic_energy": "S 92%", "motion": "bends GaSbS₅ groups"}, {"frequency_cm-1": 166, "symmetry": "Ag", "relative_intensity": null, "raman_active": true, "kinetic_energy": "S 87%", "motion": "bends GaSbS₅ groups"}, {"frequency_cm-1": 167, "symmetry": "B2g", "relative_intensity": null, "raman_active": true, "kinetic_energy": "S 94%", "motion": "bends GaSbS₅ groups"}, {"frequency_cm-1": 168, "symmetry": "B1u (∥ c)", "relative_intensity": 42, "raman_active": false, "kinetic_energy": "S 89%", "motion": "bends GaSbS₅ groups"}, {"frequency_cm-1": 168, "symmetry": "B3g", "relative_intensity": null, "raman_active": true, "kinetic_energy": "S 90%", "motion": "bends GaSbS₅ groups"}, {"frequency_cm-1": 168, "symmetry": "Au", "relative_intensity": null, "raman_active": false, "kinetic_energy": "S 81%", "motion": "bends GaSbS₅ groups"}, {"frequency_cm-1": 170, "symmetry": "B3u (∥ a)", "relative_intensity": 8, "raman_active": false, "kinetic_energy": "S 92%", "motion": "bends GaSbS₅ groups"}, {"frequency_cm-1": 170, "symmetry": "B2u (∥ b)", "relative_intensity": 9, "raman_active": false, "kinetic_energy": "S 81%", "motion": "bends GaSbS₅ groups"}, {"frequency_cm-1": 176, "symmetry": "B3g", "relative_intensity": null, "raman_active": true, "kinetic_energy": "S 82%, Ga 17%", "motion": "bends GaSbS₅ groups"}, {"frequency_cm-1": 178, "symmetry": "B1g", "relative_intensity": null, "raman_active": true, "kinetic_energy": "S 87%", "motion": "bends GaSbS₅ groups"}, {"frequency_cm-1": 186, "symmetry": "B2u (∥ b)", "relative_intensity": 12, "raman_active": false, "kinetic_energy": "S 95%", "motion": "bends GaSbS₅ groups"}, {"frequency_cm-1": 191, "symmetry": "B3g", "relative_intensity": null, "raman_active": true, "kinetic_energy": "S 96%", "motion": "bends GaSbS₅ groups"}, {"frequency_cm-1": 197, "symmetry": "Ag", "relative_intensity": null, "raman_active": true, "kinetic_energy": "S 83%", "motion": "bends GaSbS₅ groups"}, {"frequency_cm-1": 198, "symmetry": "B3u (∥ a)", "relative_intensity": 57, "raman_active": false, "kinetic_energy": "S 84%", "motion": "bends GaSbS₅ groups"}, {"frequency_cm-1": 200, "symmetry": "B2g", "relative_intensity": null, "raman_active": true, "kinetic_energy": "S 86%", "motion": "bends GaSbS₅ groups"}, {"frequency_cm-1": 200, "symmetry": "B1g", "relative_intensity": null, "raman_active": true, "kinetic_energy": "S 93%", "motion": "bends GaSbS₅ groups"}, {"frequency_cm-1": 205, "symmetry": "Ag", "relative_intensity": null, "raman_active": true, "kinetic_energy": "S 86%", "motion": "bends GaSbS₅ groups"}, {"frequency_cm-1": 205, "symmetry": "B1u (∥ c)", "relative_intensity": 17, "raman_active": false, "kinetic_energy": "S 76%, Ga 17%", "motion": "bends GaSbS₅ groups"}, {"frequency_cm-1": 206, "symmetry": "Au", "relative_intensity": null, "raman_active": false, "kinetic_energy": "S 98%", "motion": "bends GaSbS₅ groups"}, {"frequency_cm-1": 219, "symmetry": "B1u (∥ c)", "relative_intensity": 6, "raman_active": false, "kinetic_energy": "S 93%", "motion": "bends GaSbS₅ groups"}, {"frequency_cm-1": 225, "symmetry": "B2g", "relative_intensity": null, "raman_active": true, "kinetic_energy": "S 89%", "motion": "bends GaSbS₅ groups"}, {"frequency_cm-1": 228, "symmetry": "B3u (∥ a)", "relative_intensity": 0, "raman_active": false, "kinetic_energy": "S 88%", "motion": "bends GaSbS₅ groups"}, {"frequency_cm-1": 248, "symmetry": "B2u (∥ b)", "relative_intensity": 77, "raman_active": false, "kinetic_energy": "S 87%", "motion": "stretches Sb–S antisymmetrically"}, {"frequency_cm-1": 248, "symmetry": "Au", "relative_intensity": null, "raman_active": false, "kinetic_energy": "S 86%", "motion": "stretches Sb–S antisymmetrically"}, {"frequency_cm-1": 260, "symmetry": "B3g", "relative_intensity": null, "raman_active": true, "kinetic_energy": "S 90%", "motion": "stretches Sb–S antisymmetrically"}, {"frequency_cm-1": 262, "symmetry": "B1g", "relative_intensity": null, "raman_active": true, "kinetic_energy": "S 91%", "motion": "stretches Sb–S antisymmetrically"}, {"frequency_cm-1": 264, "symmetry": "Ag", "relative_intensity": null, "raman_active": true, "kinetic_energy": "S 83%, Sb 16%", "motion": "stretches Sb–S symmetrically"}, {"frequency_cm-1": 266, "symmetry": "B1u (∥ c)", "relative_intensity": 100, "raman_active": false, "kinetic_energy": "S 77%, Sb 17%", "motion": "stretches Sb–S symmetrically"}, {"frequency_cm-1": 270, "symmetry": "B3u (∥ a)", "relative_intensity": 0, "raman_active": false, "kinetic_energy": "S 76%, Sb 16%", "motion": "stretches Sb–S symmetrically"}, {"frequency_cm-1": 271, "symmetry": "B2g", "relative_intensity": null, "raman_active": true, "kinetic_energy": "S 85%", "motion": "stretches Sb–S symmetrically"}, {"frequency_cm-1": 308, "symmetry": "Au", "relative_intensity": null, "raman_active": false, "kinetic_energy": "S 71%, Ga 28%", "motion": "stretches Ga–S antisymmetrically"}, {"frequency_cm-1": 308, "symmetry": "B2u (∥ b)", "relative_intensity": 64, "raman_active": false, "kinetic_energy": "S 71%, Ga 28%", "motion": "stretches Ga–S antisymmetrically"}, {"frequency_cm-1": 314, "symmetry": "B3u (∥ a)", "relative_intensity": 78, "raman_active": false, "kinetic_energy": "S 82%", "motion": "stretches Sb–S"}, {"frequency_cm-1": 319, "symmetry": "B2g", "relative_intensity": null, "raman_active": true, "kinetic_energy": "S 82%", "motion": "stretches Sb–S"}, {"frequency_cm-1": 323, "symmetry": "B1u (∥ c)", "relative_intensity": 1, "raman_active": false, "kinetic_energy": "S 81%", "motion": "stretches Sb–S"}, {"frequency_cm-1": 323, "symmetry": "Ag", "relative_intensity": null, "raman_active": true, "kinetic_energy": "S 85%", "motion": "stretches Sb–S"}, {"frequency_cm-1": 324, "symmetry": "B3g", "relative_intensity": null, "raman_active": true, "kinetic_energy": "S 72%, Ga 22%", "motion": "stretches Ga–S antisymmetrically"}, {"frequency_cm-1": 325, "symmetry": "B1g", "relative_intensity": null, "raman_active": true, "kinetic_energy": "S 72%, Ga 22%", "motion": "stretches Ga–S antisymmetrically"}, {"frequency_cm-1": 333, "symmetry": "B1u (∥ c)", "relative_intensity": 8, "raman_active": false, "kinetic_energy": "S 89%", "motion": "stretches Ga–S symmetrically"}, {"frequency_cm-1": 336, "symmetry": "B3u (∥ a)", "relative_intensity": 3, "raman_active": false, "kinetic_energy": "S 94%", "motion": "stretches Ga–S symmetrically"}, {"frequency_cm-1": 342, "symmetry": "Ag", "relative_intensity": null, "raman_active": true, "kinetic_energy": "S 92%", "motion": "stretches Ga–S symmetrically"}, {"frequency_cm-1": 344, "symmetry": "B2g", "relative_intensity": null, "raman_active": true, "kinetic_energy": "S 96%", "motion": "stretches Ga–S symmetrically"}, {"frequency_cm-1": 355, "symmetry": "Ag", "relative_intensity": null, "raman_active": true, "kinetic_energy": "S 78%, Ga 22%", "motion": "stretches Ga–S"}, {"frequency_cm-1": 359, "symmetry": "B3u (∥ a)", "relative_intensity": 29, "raman_active": false, "kinetic_energy": "S 76%, Ga 22%", "motion": "stretches Ga–S"}, {"frequency_cm-1": 359, "symmetry": "B1u (∥ c)", "relative_intensity": 8, "raman_active": false, "kinetic_energy": "S 78%, Ga 20%", "motion": "stretches Ga–S"}, {"frequency_cm-1": 375, "symmetry": "B2g", "relative_intensity": null, "raman_active": true, "kinetic_energy": "S 72%, Ga 26%", "motion": "stretches Ga–S symmetrically"}, {"frequency_cm-1": 384, "symmetry": "Ag", "relative_intensity": null, "raman_active": true, "kinetic_energy": "S 68%, Ga 31%", "motion": "stretches Ga–S"}, {"frequency_cm-1": 384, "symmetry": "B3u (∥ a)", "relative_intensity": 16, "raman_active": false, "kinetic_energy": "S 70%, Ga 29%", "motion": "stretches Ga–S"}, {"frequency_cm-1": 385, "symmetry": "B2g", "relative_intensity": null, "raman_active": true, "kinetic_energy": "S 68%, Ga 31%", "motion": "stretches Ga–S antisymmetrically"}, {"frequency_cm-1": 387, "symmetry": "B1u (∥ c)", "relative_intensity": 28, "raman_active": false, "kinetic_energy": "S 70%, Ga 28%", "motion": "stretches Ga–S"}]}, "ground_state": {"method": "r²SCAN+rVV10", "program": "dft", "energy_above_hull_meV_per_atom": 0, "magnetic_order": "none"}, "notes_on_the_results": {"notes": ["The Born charges, as means over directions and each element's atoms, are 2.65 for Ba, 2.52 for Ga, 3.34 for Sb and −2.23 for S. A line's dipole needn't follow from the mean Born charges, since their principal values run from 1.65 to 3.29 for Ga, from 2.52 to 4.16 for Sb and from −2.95 to −1.49 for S."]}, "run_times": {"this_property": ["r²SCAN+rVV10 finite-difference Γ-point phonons with their ground state (36 atoms, 3×3×3 k-mesh): 8.5 min on 16 vCPUs (AMD EPYC).", "r²SCAN DFPT permittivity and Born charges with their ground state (36 atoms, 3×3×3 k-mesh, further k-points of its own for the field's response): 91 s on 16 vCPUs (AMD EPYC).", "Together these used 2.7 vCPU-hours."]}}